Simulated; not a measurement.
{"material": "amorphous Hf₅₆Ta₃₄Ba₁₀ oxide", "family": "amorphous high-κ oxides", "design": {"base": "Hf", "second": "Ta", "second_percent": 34, "third": "Ba", "third_percent": 10, "fourth": null, "fourth_percent": 0, "nitrogen": 0}, "nominal_atomic_percent": {"Ba": 3.26, "Hf": 18.24, "O": 67.43, "Ta": 11.07}, "method": "The learned potential PET-MAD-S 1.6 cooled 6 melts of about 100 atoms (starting temperature 4400 to 4500 K) at 97 to 99 K/ps, with its pressure corrected to DFT's, to 45% of their starting temperature, and then to 300 K in a few ps. r²SCAN+rVV10 then relaxed each glass's atoms and volume at 0 K. Springs kept the hot anions from pairing. So fast a quench leaves more disorder than a real glass has, and the composition may really crystallise or unmix. VASP then calculated the cells in r²SCAN+rVV10 at one k-point, without spin. A cell counts as relaxed if no force is over 0.15 eV/Å. A learned potential proposes how the ions follow a strain or a field, and directions in which it slides are pinned. That can leave one cell's modulus a fifth too high. The moduli are Voigt's averages, an upper bound. Neighbours are counted within 1.32 times the cation's usual distance to its three nearest anions, and their means are over the cations. The mean bond length averages each kind of bond's median. The formation energy is from the elements' crystals and molecules, whose runs had their own cutoff and k-meshes, with no correction. The electrons' responses are plain r²SCAN's. The spectrum is of independent electrons on a finer mesh, with the empty bands raised by HSE06's shift. Tauc's line is fitted where α is 30,000 to 200,000 per cm, and no gap is given where it ends well below the cells' lowest transitions. The index is at 633 nm, from ε∞ in a finite field, with that spectrum's dispersion.", "check_against_measurements": {"summary": "Against measurements on dense films and bulk glasses of oxides and oxynitrides, this method's mean error, and its root-mean-square error in a change, were: density 1% low and 5% (45 cases); Young's modulus 18% low and 21% (29 cases); index 1% high and 3% (34 cases); dielectric constant κ 3% low and 37% (76 cases); Tauc gap 13% low and 23% (31 cases, and 1 with no value). Over amorphous materials of all sorts, they were 1% high and 2% for 50 bond lengths, and 1% high and 13% for 53 coordination numbers. No formation energy or thermal conductivity was compared.", "properties": {"density": {"bar": "met", "least_change_taken_as_resolved": "12%"}, "Young's modulus": {"bar": "missed, with an error in a change of 21% (23% among films), against a bar of 11% and 64% for predicting no change", "least_change_taken_as_resolved": "26%"}, "refractive index": {"bar": "missed, with an error in a change of 4.1% among films, against a bar of 3.5% and 19% for predicting no change", "least_change_taken_as_resolved": "7%"}, "dielectric constant κ": {"bar": "missed, with an error in a change of 37% (45% among films), against a bar of 15% and 90% for predicting no change", "least_change_taken_as_resolved": "57%"}, "Tauc gap": {"bar": "missed, with an error in a change of 23%, against a bar of 9% and 39% for predicting no change", "least_change_taken_as_resolved": "26%"}, "mean bond length": {"bar": "missed, with an error in a change of 2.7% among films, against a bar of 2% and 22% for predicting no change", "least_change_taken_as_resolved": "4%"}, "mean coordination number": {"bar": "missed, with an error in a change of 13% (15% among films), against a bar of 10% and 69% for predicting no change", "least_change_taken_as_resolved": "17%"}}}, "density_g_per_cm3": {"mean": 8.494, "standard_error": 0.037, "cells": 6}, "youngs_modulus_gpa": {"mean": 118.527, "standard_error": 6.647, "cells": 6}, "refractive_index": {"mean": 2.072, "standard_error": 0.012, "cells": 4}, "static_dielectric_constant": {"mean": 18.221, "standard_error": 0.69, "cells": 4}, "tauc_gap_ev": {"mean": 4.874, "standard_error": 0.037, "cells": 4}, "mean_coordination": {"mean": 6.523, "standard_error": 0.064, "cells": 6}, "mean_bond_length_angstrom": {"mean": 2.178, "standard_error": 0.009, "cells": 6}, "formation_energy_ev_per_atom": {"mean": -3.457, "standard_error": 0.006, "cells": 6}, "reuss_lower_bound_on_youngs_modulus_gpa": 101.224, "neighbours": {"Ba": {"O": {"number": 9.35, "median_distance_angstrom": 2.86}}, "Hf": {"O": {"number": 6.495, "median_distance_angstrom": 2.113}}, "O": {"Ba": {"number": 0.464, "median_distance_angstrom": 2.86}, "Hf": {"number": 1.757, "median_distance_angstrom": 2.113}, "Ta": {"number": 0.935, "median_distance_angstrom": 1.962}}, "Ta": {"O": {"number": 5.712, "median_distance_angstrom": 1.962}}}, "spectrum": {"note": "Near and below the gap it includes the defect states that so fast a quench leaves.", "photon_energy_ev": [3.9, 4.4, 4.9, 5.4, 5.9, 6.4, 6.9, 7.4, 7.9], "epsilon_2": [0.0, 0.0, 0.045, 0.41, 1.316, 2.751, 3.865, 4.657, 4.917]}, "notes_on_the_results": {"remarks": ["HSE06's highest filled and lowest empty levels at Γ, which may be a defect's, lie 4.49, 4.97, 4.58, 4.74 eV apart in the cells. It puts the six levels on each side of the gap 1.08 eV further apart, on average, than r²SCAN does.", "Tauc's line is fitted to the cells' mean r²SCAN spectrum of independent electrons, raised by that much, where α is 30,000 to 200,000 cm⁻¹. α first reaches 10,000 cm⁻¹ at 5.05 eV and 100,000 cm⁻¹ at 5.70 eV.", "The cells' own indices are 2.060, 2.049, 2.103, 2.075, and those cells' mean density is 8.512 g/cm³."]}, "run_times": ["melt and quench on the learned potential PET-MAD-S 1.6 (with VASP's single points, to correct its pressure), 6 runs (97 to 102 atoms): 7,218 to 10,060 s each on 4 vCPUs (AMD EPYC, Intel Xeon).", "r²SCAN+rVV10 relaxation in VASP, 6 runs (97 to 102 atoms): 334 to 3,930 s each on 16 vCPUs (AMD EPYC, Intel Xeon).", "r²SCAN response to a field in VASP, 4 runs (97 to 102 atoms): 1,608 to 2,796 s each on 16 vCPUs (AMD EPYC).", "r²SCAN+rVV10 force constants in VASP, 4 runs (97 to 102 atoms): 677 to 1,007 s each on 16 vCPUs (AMD EPYC).", "r²SCAN+rVV10 elastic constants in VASP, 6 runs (97 to 102 atoms): 1,097 to 1,574 s each on 16 vCPUs (AMD EPYC, Intel Xeon).", "HSE06 levels in VASP, 4 runs (97 to 102 atoms): 214 to 366 s each on 16 vCPUs (AMD EPYC, Intel Xeon).", "r²SCAN optical spectrum in VASP, 4 runs (97 to 102 atoms): 642 to 1,405 s each on 16 vCPUs (AMD EPYC, Intel Xeon)."]}